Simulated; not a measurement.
{"formula": "CsGdZnO3", "space_group": "Cmcm", "property": "refractive index and optical absorption", "method": {"name": "r²SCAN by independent particles, moved to HSE06's gap, without excitons, local fields, phonons or spin–orbit coupling", "program": "dft", "known_error": "We have no test on magnets, and in our tests on 54 other crystals with direct gaps over 1.2 eV, it missed the refractive index measured below the gap by 3% on average."}, "notes": ["In a magnet one shift for all transitions is crude, and those within an ion's own shell, which colour many such crystals, are missing. r²SCAN misplaces the f levels of Gd, so the transitions from or to them are unreliable.", "The remaining notes are on the crystal's structure and ground state.", "The gap in r²SCAN is typically 20 to 30% too narrow, by our tests.", "r²SCAN can choose the wrong magnetic order, or give one to a crystal that really has none."], "values": {"refractive_index_at_long_wavelengths": 1.84, "electronic_permittivity": 3.4, "refractive_index_at_589_nm": 1.88, "refractive_index_at_589_nm_by_polarisation": {"along a": 1.92, "along b": 1.82, "along c": 1.89}, "birefringence_at_long_wavelengths": 0.088, "birefringence_at_589_nm": 0.094, "abbe_number": 36, "onset_of_direct_absorption_at_1_per_μm_eV": 4.59, "onset_above_band_gap_eV": 0.21, "onset_of_direct_absorption_at_10_per_μm_eV": 5.75, "direct_absorption_at_589_nm_per_μm": 0, "efficiency_of_an_ideal_solar_cell_0.5_μm_thick_by_direct_absorption_percent": 0.0}, "structure": {"cell": {"a": 3.607, "b": 13.329, "c": 9.272}, "sites": [["Cs", "4c", 0, 0.2726, 0.25], ["Gd", "4a", 0, 0, 0], ["Zn", "4c", 0, 0.5498, 0.25], ["O", "4c", 0, 0.9687, 0.25], ["O", "8f", 0, 0.3967, 0.5597]], "relaxed_in": "r²SCAN", "starting_structure": "a calculated one, made by putting other elements into a structure from the Materials Project or the Crystallography Open Database and relaxing it with the learned potential PET-OMat"}, "ground_state": {"method": "r²SCAN", "program": "dft", "energy_above_hull_meV_per_atom": 22, "magnetic_order": "antiferromagnetic"}, "notes_on_the_results": {"notes": ["Every transition is moved up by 1.08 eV, which makes the least direct gap 4.52 eV, as in HSE06. The band gap in HSE06 is 4.38 eV, and without phonons nothing is absorbed between the two.", "The transition across r²SCAN's least direct gap is allowed: its Kane energy 2|p|²/m is 1.12 eV, as a mean over polarisations (0.00 along a, 3.3 along b and 0.00 along c). Another strong transition lies only 0.11 eV higher, and isn't counted.", "Some polarisation reaches 1 per μm at 4.54 eV, and at 4.64 eV all of them do, a spread of 0.11 eV. By axis, it is first reached at 4.64 eV along a, 4.54 eV along b and 4.61 eV along c.", "Up to 12 eV, the mean ε₂, smoothed by 0.1 eV, has peaks of 3.7 at 8.2 eV and 2.9 at 11.1 eV.", "The onsets share the error of HSE06's gap. In our tests on crystals other than halides to which it gave 4 to 6 eV, HSE06 missed 14 measured band gaps by 0.4 eV on average, nearly always too narrow, and 28 edges of absorption by as much, either way."]}, "run_times": {"this_property": ["HSE06 single point with band energies (24 atoms, 12 k-points, bands at 6 k-points, spin-polarised): 31 s on 16 vCPUs (AMD EPYC).", "r²SCAN single point with independent-particle optics (24 atoms, 96 k-points, 250 bands, k·p interpolation between the k-points, spin-polarised): 2.7 min on 16 vCPUs (Intel Xeon).", "r²SCAN single point with independent-particle optics (24 atoms, 96 k-points, 1 k-point for the optics, 90 empty bands, spin-polarised): 89 s on 16 vCPUs (Intel Xeon).", "Together these used 75 vCPU-minutes."]}}